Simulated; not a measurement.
{"reaction": "MoCl5(OMe) → MoCl5 + OMe", "what": "Loss of OMe from pentachloro(methoxo)molybdenum as a radical, in the gas", "ligands": {"OMe": "methoxo"}, "about": "Each species is calculated as one uncharged molecule in vacuum, in its lowest form found, whatever its form in a real solid, liquid or vapour. Molecules are chosen to fill series, and some have never been made.", "series": ["Loss of X from MoCl5X as a radical, in the gas", "Loss of OMe from Mo(OMe)Z5 as a radical, in the gas"], "method": {"program": "The DFT code, in Gaussian basis sets, with all electrons and scalar relativity (X2C).", "structures": "Shapes, conformers and spins were searched with the learned potential OrbMol-v2. The lowest few of each spin were then relaxed in PBE0-D3(BJ), which also gave the harmonic vibrations. That used x2c-TZVPPall on C and H, and the energies' basis on other atoms.", "energies": "Single points on those structures, each with a search for lower electronic states, in x2c-TZVPPall (quadruple zeta from K on) with added diffuse functions, and with no counterpoise correction. Open shells are unrestricted, and so is a singlet where that lowers it. Each species has the spin that is lowest in ωB97M-V, which is the main method. ωB97M(2) is a double hybrid. Its second-order term can fail badly for a partly filled d shell, above all in the first row.", "CCSD(T)": "On restricted Hartree–Fock orbitals, in x2c-TZVPPall, plus MP2's change on going to x2c-QZVPPall with added diffuse functions. Hf to Hg instead have cc-pwCVTZ-PP and cc-pwCVQZ-PP, with core potentials. The valence is correlated, with any shells just under it, and the rest is frozen. It isn't extrapolated to a complete basis.", "thermal_terms": "An ideal gas at 1 bar, of rigid rotors with PBE0-D3(BJ)'s unscaled harmonic vibrations. The entropy of modes under about 100 cm⁻¹ is damped by Grimme's formula. Only one conformer counts, so entropies and free energies of floppy molecules are rough. All the methods share these terms, and the spin–orbit shift.", "charges_and_bond_orders": "Intrinsic charges and spin populations come from the DFT code's own form of intrinsic atomic orbitals, and bond orders are Wiberg–Mayer indices in similar orbitals.", "spin_orbit_coupling": "Its shift is that of self-consistent two-component PBE0, in a triple-zeta basis with spin–orbit core potentials on heavy atoms. A light degenerate radical has its first-order lowering instead, and a free F, Cl or Br atom has its hydride's shift plus that lowering (an atom's from the DFT code's built-in PBE atom)."}, "check_against_measurements": "This reaction counts as unchecked, as the check had too few cases like it. On 30 measured transition metals' bond enthalpies (nearly all to F, Cl or methyl, and none of them to Zr or Hf), ωB97M-V is off by a mean of 18 kJ/mol (4.8%), and passes the marks that were set beforehand.", "check_of_the_search": "Of 139 random reactions that were searched again, with 2.5 times the effort and other random starts, 0 of 263 species and 2 of 32 saddles came out over 4 kJ/mol lower. The largest fall in a barrier was 41 kJ/mol (13%). The reaction enthalpies moved by a mean of 0.1 kJ/mol (0.04%). That leaves out 1 whose repeat hadn't ended.", "doubts": ["Some of these results are doubtful; see the notes after them."], "products_less_reactants": {"enthalpy_at_298_K_kJ_per_mol": {"ωB97M-V": 157.8, "PBE0-D3(BJ)": 174.9, "r²SCAN-D4": 208.3, "ωB97M(2)": 205.0, "CCSD(T)": 194.6}, "agreement": "The 5 values agree on its sign. They span 51 kJ/mol, or 32% of ωB97M-V's.", "its_parts_kJ_per_mol": {"ωB97M-V electronic energy": 172.7, "spin–orbit shift": -2.5, "PBE0-D3(BJ) zero-point energy": -15.6, "heating to 298 K": 3.2}, "PBE0-D3(BJ)_entropy_at_298_K_J_per_mol_K": 173, "ωB97M-V_Gibbs_energy_at_1_bar_kJ_per_mol": {"298 K": 106, "500 K": 71, "700 K": 36}, "D3(BJ)_dispersion's_part_of_PBE0's_value_kJ_per_mol": 15.2}, "the_broken_bond_in_PBE0-D3(BJ)": {"ligand": "OMe", "distances_Å": {"Mo–O": 1.805}, "bond_order": 1.15, "relaxed_force_constant_N_per_m": 420, "ligand's_intrinsic_charge_e": -0.03, "ligand's_Bader_charge_e": -0.26, "electronic_energy_to_part_the_unrelaxed_fragments_kJ_per_mol": 303, "their_relaxation_afterwards_kJ_per_mol": {"the rest": -108, "the ligand": -5}}, "ceilings_on_the_rate": {"method": "A rough ceiling, as no path was searched: the equilibrium constant, times the rate at which the two products would rejoin if every collision of hard spheres 5 Å across did so, and at most kT/h. A barrier to rejoining, a change of spin or the need to line up makes the real rate lower, perhaps by powers of ten. It's the forward rate alone, in the high-pressure limit, so a small molecule at a reactor's pressure can be far slower, and a surface far faster. The rates aren't checked against measurements, and an error of 10 kJ/mol changes one 8-fold at 300 °C. The methods share their entropies, whose error can be tenfold too, and isn't in the spread.", "200 °C": {"log10_of_the_rate_per_s": {"ωB97M-V": 1.5, "PBE0-D3(BJ)": -0.4, "r²SCAN-D4": -4.1, "ωB97M(2)": -3.7, "CCSD(T)": -2.6}, "spread_across_methods_in_powers_of_ten": 5.6, "in_ωB97M-V": {"set_by": "the products' parting", "ΔH_kJ_per_mol": 157, "log10_of_the_prefactor_of_exp(−ΔH/RT)_per_s": 18.8}}, "300 °C": {"log10_of_the_rate_per_s": {"ωB97M-V": 4.5, "PBE0-D3(BJ)": 3.0, "r²SCAN-D4": -0.1, "ωB97M(2)": 0.2, "CCSD(T)": 1.2}, "spread_across_methods_in_powers_of_ten": 4.6, "in_ωB97M-V": {"set_by": "the products' parting", "ΔH_kJ_per_mol": 156, "log10_of_the_prefactor_of_exp(−ΔH/RT)_per_s": 18.8}}, "400 °C": {"log10_of_the_rate_per_s": {"ωB97M-V": 6.6, "PBE0-D3(BJ)": 5.3, "r²SCAN-D4": 2.7, "ωB97M(2)": 3.0, "CCSD(T)": 3.8}, "spread_across_methods_in_powers_of_ten": 3.9, "in_ωB97M-V": {"set_by": "the products' parting", "ΔH_kJ_per_mol": 156, "log10_of_the_prefactor_of_exp(−ΔH/RT)_per_s": 18.7}}}, "species": [{"species": "MoCl5(OMe)", "name": "pentachloro(methoxo)molybdenum", "formula": "CH3Cl5MoO", "spin": "singlet", "starts_relaxed": {"by the learned potential": 24, "by DFT, until clearly higher": 1}, "in_PBE0-D3(BJ)": {"bonds_to_the_centre": [{"ligand": "Cl", "count": 3, "distances_Å": {"Mo–Cl": 2.28}, "bond_order": 0.89, "relaxed_force_constant_N_per_m": 205, "ligand's_intrinsic_charge_e": -0.25}, {"ligand": "Cl", "count": 2, "distances_Å": {"Mo–Cl": 2.324}, "bond_order": 0.82, "relaxed_force_constant_N_per_m": 170, "ligand's_intrinsic_charge_e": -0.3}, {"ligand": "OMe", "count": 1, "distances_Å": {"Mo–O": 1.805}, "bond_order": 1.15, "relaxed_force_constant_N_per_m": 420, "ligand's_intrinsic_charge_e": -0.03}], "angles_degrees": {"Cl–Mo–Cl": [86, 88, 90, 92, 93, 178], "Cl–Mo–O": [85, 96, 167]}, "centre's_charge_e": {"intrinsic": 1.39, "Bader": 2.44}, "dipole_moment_D": 3.79, "highest_filled_level_eV": -8.68, "orbital_gap_eV": 3.28, "zero_point_energy_kJ_per_mol": 128.8, "entropy_at_298_K_J_per_mol_K": 462, "strongest_harmonic_infrared_bands_[cm⁻¹,km/mol]": [[384, 232], [392, 149], [408, 95], [597, 121], [1132, 133]], "atoms_Å": "Mo 0.000 0.000 0.000; Cl -0.351 2.157 0.652; Cl -1.112 -0.661 1.878; Cl 0.346 -2.227 -0.570; Cl 1.155 0.759 -1.870; Cl 2.032 -0.101 1.025; C -1.802 -0.534 -2.380; O -1.413 -0.102 -1.118; H -2.858 -0.304 -2.521; H -1.624 -1.612 -2.444; H -1.187 -0.016 -3.124"}}, {"species": "MoCl5", "name": "molybdenum pentachloride", "formula": "Cl5Mo", "spin": "doublet", "⟨S²⟩_in_ωB97M-V": 0.757, "starts_relaxed": {"by the learned potential": 16, "by DFT, until clearly higher": 6}, "in_PBE0-D3(BJ)": {"bonds_to_the_centre": [{"ligand": "Cl", "count": 2, "distances_Å": {"Mo–Cl": 2.229}, "bond_order": 1.02, "relaxed_force_constant_N_per_m": 234, "ligand's_intrinsic_charge_e": -0.21}, {"ligand": "Cl", "count": 2, "distances_Å": {"Mo–Cl": 2.291}, "bond_order": 0.89, "relaxed_force_constant_N_per_m": 210, "ligand's_intrinsic_charge_e": -0.31}, {"ligand": "Cl", "count": 1, "distances_Å": {"Mo–Cl": 2.205}, "bond_order": 1.07, "relaxed_force_constant_N_per_m": 226, "ligand's_intrinsic_charge_e": -0.17}], "angles_degrees": {"Cl–Mo–Cl": [89, 93, 119, 121, 174]}, "centre's_charge_e": {"intrinsic": 1.2, "Bader": 2.09}, "centre's_intrinsic_spin_population": 0.89, "dipole_moment_D": 0.82, "highest_filled_level_eV": -7.73, "orbital_gap_eV": 2.44, "zero_point_energy_kJ_per_mol": 17.7, "entropy_at_298_K_J_per_mol_K": 401, "strongest_harmonic_infrared_bands_[cm⁻¹,km/mol]": [[151, 13], [180, 4], [396, 198], [429, 148], [452, 115]], "atoms_Å": "Mo 0.000 0.000 0.000; Cl -1.721 0.029 -1.417; Cl -1.262 -1.284 1.418; Cl 0.102 1.559 1.590; Cl 1.571 -1.539 -0.168; Cl 1.106 1.438 -1.401"}}, {"species": "OMe", "name": "methoxyl radical", "formula": "CH3O", "smiles": "C[O]", "spin": "doublet", "⟨S²⟩_in_ωB97M-V": 0.754}], "notes_on_the_results": {"doubts": ["ωB97M-V's reaction energy is 37 kJ/mol below CCSD(T)'s 210 (both electronic), so the main value is unsure."]}, "run_times": ["search over shapes, conformers and spins, with the learned potential OrbMol-v2, 3 runs (5 to 11 atoms): 16 to 43 s each on 4 vCPUs (AMD EPYC).", "PBE0-D3(BJ) relaxations and vibrations, in the DFT code (11 atoms): 312 s on 8 vCPUs (AMD EPYC).", "single points in four functionals, with PBE0's charges and bond orders, in the DFT code (11 atoms): 170 s on 8 vCPUs (AMD EPYC).", "PBE0-D3(BJ) relaxations and vibrations, in the DFT code, 2 runs (5 to 6 atoms): 26 to 1,957 s each on 4 vCPUs (AMD EPYC).", "single points in four functionals, with PBE0's charges and bond orders, in the DFT code, 2 runs (5 to 6 atoms): 17 to 144 s each on 4 vCPUs (AMD EPYC).", "PBE0 single points without and with spin–orbit coupling, in the DFT code, 3 runs (5 to 11 atoms): 7 to 94 s each on 4 vCPUs (AMD EPYC).", "CCSD(T) in a triple-zeta basis, and MP2 in a quadruple-zeta one, in the DFT code, 2 runs (6 to 11 atoms): 319 to 484 s each on 16 vCPUs (AMD EPYC).", "CCSD(T) in a triple-zeta basis, and MP2 in a quadruple-zeta one, in the DFT code (5 atoms): 16 s on 4 vCPUs (AMD EPYC).", "PBE0-D3(BJ) single points of the two unrelaxed fragments, in the DFT code (6 atoms): 26 s on 4 vCPUs (AMD EPYC)."]}